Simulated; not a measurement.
{"material": "amorphous SiO₂/largely crystalline HfO₂ with an oxide layer of 75% Gd and 25% Be", "family": "dipole layers between amorphous silica and largely crystalline hafnia", "design": {"dopant": "Be", "codopant": "Gd", "share": 75}, "added_cations_1e14_per_cm2": {"Be": 1.81, "Gd": 5.44}, "method": "Learned potentials made this structure. NEP89 quenched the two films, and PET-MAD relaxed them, and then, with every mass set to 25 u, melted the middle of the stack at 5000 K, held it at 3200 K for 4.5 ps, cooled it to 1400 K in 9 ps and then to 100 K, and relaxed it. r²SCAN in VASP at 420 eV (PAW, Γ point, dipole correction) then relaxed it for up to 12 steps, towards 0.12 eV/Å. Atoms tagged 0 stayed where the potentials put them, and those tagged 2 moved as one body. A threshold shift is the vacuum step of a blank, which is the same stack with a layer of HfO₂, less this stack's. The learned potential is poor for open 4f shells, so it melted Y in place of Gd, and only the DFT relaxation tells the two apart. There Gd is trivalent, with its 4f electrons held in the core, so their levels are left out of the gap. Our DFT code has no PAW file of Eu, Gd or Yb with 4f in the core, so VASP calculated these cells. The undoped ones are our DFT code's.", "check_against_measurements": "This method missed its check: for six elements, differences between mean shifts were 0.32 V off, where 0.25 was allowed and predicting no change gives 0.44. That supports a large change's direction, and not its size. The other quantities are unchecked. No measured shift was compared for Be. Measured with Gd alone, in other stacks: about −0.35 V from a cap of unknown dose, though +0.11 V without the gate's silicon overlayer (Caraveo-Frescas et al., Applied Physics Letters, 2012).", "limits": "There is no silicon channel, gate metal or fixed charge, and the layer was put at the interface by hand. The potentials have no explicit long-range electrostatics. PET-MAD's energies favour large dipoles more than r²SCAN's do, so it probably exaggerates differences between layers. The slab's free faces can set its gap. The melt's height is fixed by an assumed volume for each oxide, which the added thickness mostly repeats.", "note": "This is one small glass. Its step scatters from glass to glass by 0.6 to 1.2 V, depending on the layer, so only the mean of many is a prediction. A state's shares are of its weight inside VASP's PAW spheres, and another division would give other shares.", "zero_of_the_shifts": "The blank only adds HfO₂ to HfO₂, which should shift nothing, yet its vacuum step lies 0.26 ± 0.05 V from that of the stack with no layer, for an unknown cause. So the zero of these shifts is unsure by about that much, and those from the blank were mostly more negative than the measured ones.", "threshold_shift_of_all_cells_V": {"mean": -0.339, "standard_error": 0.062, "cells": 125, "mean_from_the_stack_with_no_layer": -0.072}, "r2SCAN": {"vacuum_step_hafnia_less_silica_eV": -1.144, "slab_gap_eV": 4.134, "highest_filled_state_shares": {"O": 0.9, "Si": 0.0, "Hf": 0.08, "Gd": 0.02, "Be": 0.0}, "lowest_empty_state_shares": {"O": 0.2, "Si": 0.01, "Hf": 0.38, "Gd": 0.4, "Be": 0.0}, "threshold_shift_V": -0.027, "largest_force_left_eV_per_angstrom": 0.212, "dopants": {"Be": {"effective_coordination_number": 3.4, "oxygen_bond_angstrom": 1.6, "share_of_its_oxygens_on_Si": 0.0, "share_of_its_oxygens_on_Hf": 1.0}, "Gd": {"effective_coordination_number": 5.05, "oxygen_bond_angstrom": 2.286, "share_of_its_oxygens_on_Si": 0.56, "share_of_its_oxygens_on_Hf": 0.6}}, "Si_O_Si_bridges": 40, "oxygens_on_one_Si": 16, "O_O_bonds": 0}, "structure_from_the_learned_potentials": {"cell_angstrom": [10.5, 10.5, 29.0], "elements": "O O O O O Si Si O O O O O O O Si O O Si O O O Si Si Si Si O O Si O O O Si O Si O O O O O O O Si O O O Si O Si O O Si Si O O Si O Si O O Si Si O O O Si O Si O O Si O Si Hf Hf Hf Hf Hf O O O O Hf O O Hf O Hf Hf Hf O O O O Hf O Hf O O O O O O O O O O O O O O O Hf Hf O Hf O Hf O O O Hf O Hf O O O O Hf O Hf O Hf Hf Hf O O O O O O O O O Hf Gd Gd Gd O Gd O O Gd O Be O Gd O Be O O O O O", "tags": "1110111100111110000111101000101100000110110110000100000100101100011000012121212121222121221112221112222122112112122122121111221111112122122122111111111111111111111", "positions_angstrom": [[4.471, 7.953, 13.394], [2.263, 7.431, 10.588], [2.22, 4.832, 10.164], [6.349, 4.383, 5.86], [6.97, 8.93, 9.447], [4.505, 6.388, 12.96], [1.899, 5.956, 11.327], [5.468, 5.948, 11.773], [3.03, 7.819, 6.212], [0.044, 4.913, 8.591], [0.014, 0.378, 9.93], [8.307, 2.634, 12.3], [5.442, 3.11, 15.354], [7.786, 4.88, 11.202], [3.374, 2.066, 11.691], [4.617, 9.996, 6.381], [5.6, 1.878, 5.866], [1.66, 4.864, 8.647], [2.139, 3.711, 7.615], [2.979, 5.972, 12.588], [7.595, 7.461, 11.542], [7.889, 3.269, 10.891], [2.425, 8.681, 9.524], [7.954, 4.515, 6.124], [6.84, 6.17, 10.947], [3.749, 8.804, 8.561], [10.024, 2.492, 7.546], [2.183, 3.877, 5.994], [6.61, 2.803, 10.048], [4.959, 3.397, 7.94], [0.693, 10.396, 12.541], [1.139, 5.991, 15.899], [3.728, 3.622, 5.564], [8.817, 10.15, 6.261], [9.662, 0.844, 5.529], [1.021, 2.878, 5.398], [1.15, 9.013, 8.559], [8.052, 5.285, 14.324], [6.468, 6.395, 9.382], [2.187, 6.271, 8.052], [0.47, 5.7, 11.957], [6.633, 2.107, 15.884], [5.723, 0.973, 8.339], [9.443, 8.531, 10.042], [2.388, 9.909, 10.631], [6.803, 7.678, 8.411], [1.872, 5.429, 5.585], [10.202, 9.527, 9.043], [5.679, 7.827, 7.242], [1.795, 1.918, 11.195], [5.149, 3.364, 6.312], [10.038, 2.383, 5.918], [9.385, 9.998, 7.762], [8.171, 4.303, 7.74], [5.798, 0.552, 6.757], [4.172, 2.182, 10.255], [9.48, 3.697, 8.488], [8.848, 3.365, 5.378], [2.774, 6.35, 16.073], [4.233, 8.568, 7.047], [7.989, 8.842, 10.762], [9.187, 3.106, 9.935], [7.244, 10.468, 6.377], [8.555, 5.945, 5.608], [9.135, 7.288, 6.327], [2.711, 9.254, 15.195], [5.337, 2.341, 9.157], [8.223, 7.359, 7.686], [0.26, 7.228, 6.505], [1.817, 6.752, 6.54], [8.934, 8.699, 5.526], [1.126, 0.461, 11.083], [0.98, 1.398, 23.186], [5.116, 4.842, 19.481], [3.575, 3.148, 22.101], [10.459, 8.407, 19.49], [8.823, 6.648, 22.077], [3.85, 3.14, 20.065], [2.458, 4.896, 21.805], [8.938, 8.322, 17.898], [7.703, 4.898, 21.793], [2.563, 6.595, 18.323], [4.946, 3.152, 23.574], [7.388, 10.142, 23.611], [6.24, 1.396, 23.197], [9.032, 10.3, 19.757], [3.576, 6.649, 22.098], [7.812, 3.227, 18.318], [8.821, 10.147, 22.076], [2.132, 3.145, 23.622], [0.383, 7.363, 15.494], [2.066, 2.341, 15.864], [1.029, 10.091, 19.862], [6.24, 4.897, 23.194], [10.19, 3.147, 23.552], [0.984, 4.895, 23.187], [1.12, 6.568, 19.784], [10.038, 2.443, 14.27], [10.062, 10.464, 15.426], [4.985, 1.404, 21.615], [4.985, 8.398, 21.614], [7.389, 6.648, 23.608], [2.131, 6.648, 23.614], [6.202, 9.998, 18.918], [7.704, 8.397, 21.79], [10.232, 1.401, 21.596], [9.154, 3.17, 19.925], [6.451, 4.794, 17.822], [10.233, 8.402, 21.598], [1.245, 0.537, 17.324], [3.5, 4.715, 18.252], [6.242, 8.395, 23.192], [7.794, 6.623, 18.179], [7.388, 3.149, 23.61], [0.984, 8.399, 23.185], [3.834, 6.635, 19.985], [3.573, 10.151, 22.097], [4.944, 10.151, 23.569], [6.305, 6.836, 19.445], [2.13, 10.148, 23.618], [0.085, 1.826, 16.029], [9.071, 6.649, 19.914], [4.994, 1.36, 19.375], [1.3, 8.267, 17.915], [10.191, 6.649, 23.552], [4.944, 6.649, 23.574], [1.224, 3.134, 19.147], [4.997, 8.498, 19.521], [7.8, 3.272, 16.146], [1.004, 9.174, 16.168], [4.059, 8.016, 17.811], [10.478, 4.88, 19.407], [8.821, 3.148, 22.078], [0.138, 1.258, 19.51], [2.457, 1.4, 21.802], [10.232, 4.896, 21.6], [0.912, 5.497, 17.468], [2.459, 8.401, 21.804], [4.983, 4.902, 21.614], [3.925, 10.19, 20.007], [10.188, 10.153, 23.551], [7.704, 1.397, 21.799], [8.955, 4.93, 18.022], [6.64, 5.006, 15.535], [3.216, 3.853, 14.682], [2.838, 9.479, 12.959], [4.475, 7.708, 15.693], [3.46, 3.301, 12.709], [9.729, 4.45, 13.293], [6.582, 6.914, 16.382], [4.903, 5.641, 14.406], [8.0, 10.307, 17.773], [6.459, 1.644, 17.499], [2.851, 3.247, 18.828], [8.03, 10.054, 11.778], [8.872, 0.728, 13.367], [3.783, 0.741, 12.542], [2.489, 1.447, 17.065], [1.003, 4.797, 14.832], [7.235, 0.835, 15.115], [9.347, 1.701, 17.756], [6.307, 3.045, 19.665], [3.555, 1.861, 18.056]]}, "structure_after_r2SCAN": {"cell_angstrom": [10.5, 10.5, 29.0], "elements": "O O O O O Si Si O O O O O O O Si O O Si O O O Si Si Si Si O O Si O O O Si O Si O O O O O O O Si O O O Si O Si O O Si Si O O Si O Si O O Si Si O O O Si O Si O O Si O Si Hf Hf Hf Hf Hf O O O O Hf O O Hf O Hf Hf Hf O O O O Hf O Hf O O O O O O O O O O O O O O O Hf Hf O Hf O Hf O O O Hf O Hf O O O O Hf O Hf O Hf Hf Hf O O O O O O O O O Hf Gd Gd Gd O Gd O O Gd O Be O Gd O Be O O O O O", "tags": "1110111100111110000111101000101100000110110110000100000100101100011000012121212121222121221112221112222122112112122122121111221111112122122122111111111111111111111", "positions_angstrom": [[4.583, 8.02, 13.157], [2.321, 7.514, 10.598], [2.272, 4.87, 10.144], [6.349, 4.383, 5.86], [6.955, 8.925, 9.441], [4.56, 6.435, 12.826], [1.947, 6.016, 11.279], [5.474, 5.87, 11.658], [3.03, 7.819, 6.212], [0.044, 4.913, 8.591], [-0.015, 0.399, 9.904], [8.22, 2.609, 12.275], [5.484, 3.226, 15.177], [7.832, 4.863, 11.139], [3.36, 2.12, 11.634], [4.617, 9.996, 6.381], [5.6, 1.878, 5.866], [1.66, 4.864, 8.647], [2.139, 3.711, 7.615], [3.013, 6.024, 12.548], [7.59, 7.43, 11.506], [7.859, 3.24, 10.86], [2.435, 8.737, 9.507], [7.954, 4.515, 6.124], [6.866, 6.132, 10.889], [3.749, 8.804, 8.561], [10.024, 2.492, 7.546], [2.183, 3.877, 5.994], [6.565, 2.805, 10.041], [4.959, 3.397, 7.94], [0.688, 10.413, 12.483], [1.193, 6.14, 15.661], [3.728, 3.622, 5.564], [8.817, 10.15, 6.261], [9.662, 0.844, 5.529], [1.021, 2.878, 5.398], [1.15, 9.013, 8.559], [8.095, 5.419, 14.142], [6.483, 6.372, 9.336], [2.187, 6.271, 8.052], [0.494, 5.805, 11.847], [6.66, 2.235, 15.726], [5.723, 0.973, 8.339], [9.445, 8.521, 10.034], [2.384, 10.015, 10.539], [6.803, 7.678, 8.411], [1.872, 5.429, 5.585], [10.202, 9.527, 9.043], [5.679, 7.827, 7.242], [1.759, 1.983, 11.185], [5.149, 3.364, 6.312], [10.038, 2.383, 5.918], [9.385, 9.998, 7.762], [8.171, 4.303, 7.74], [5.798, 0.552, 6.757], [4.102, 2.189, 10.176], [9.48, 3.697, 8.488], [8.848, 3.365, 5.378], [2.833, 6.474, 15.802], [4.233, 8.568, 7.047], [7.983, 8.818, 10.742], [9.174, 3.073, 9.923], [7.244, 10.468, 6.377], [8.555, 5.945, 5.608], [9.135, 7.288, 6.327], [2.755, 9.384, 15.035], [5.311, 2.337, 9.139], [8.223, 7.359, 7.686], [0.26, 7.228, 6.505], [1.817, 6.752, 6.54], [8.934, 8.699, 5.526], [1.107, 0.522, 11.04], [1.118, 1.546, 22.874], [5.231, 4.996, 19.196], [3.713, 3.296, 21.789], [10.586, 8.555, 19.22], [8.961, 6.796, 21.765], [3.973, 3.284, 19.753], [2.596, 5.045, 21.493], [9.119, 8.435, 17.598], [7.841, 5.047, 21.481], [2.669, 6.728, 18.073], [5.084, 3.3, 23.262], [7.526, 10.29, 23.299], [6.378, 1.544, 22.885], [9.201, 10.423, 19.428], [3.714, 6.798, 21.786], [7.921, 3.377, 18.093], [8.959, 10.296, 21.764], [2.27, 3.294, 23.31], [0.449, 7.516, 15.242], [2.128, 2.422, 15.654], [1.175, 10.212, 19.627], [6.378, 5.046, 22.882], [10.328, 3.296, 23.24], [1.122, 5.043, 22.875], [1.248, 6.701, 19.525], [10.13, 2.492, 14.077], [10.029, 10.577, 15.363], [5.123, 1.552, 21.303], [5.123, 8.546, 21.302], [7.527, 6.796, 23.296], [2.268, 6.796, 23.302], [6.347, 10.066, 18.559], [7.842, 8.545, 21.478], [10.37, 1.549, 21.284], [9.284, 3.342, 19.649], [6.559, 4.939, 17.565], [10.371, 8.55, 21.286], [1.282, 0.676, 17.158], [3.61, 4.86, 17.946], [6.38, 8.543, 22.88], [7.933, 6.777, 17.91], [7.526, 3.297, 23.298], [1.122, 8.547, 22.873], [3.962, 6.762, 19.695], [3.711, 10.299, 21.785], [5.082, 10.299, 23.257], [6.433, 6.975, 19.159], [2.267, 10.297, 23.306], [0.156, 1.967, 15.842], [9.204, 6.796, 19.623], [5.12, 1.521, 19.087], [1.43, 8.406, 17.666], [10.329, 6.797, 23.24], [5.082, 6.798, 23.262], [1.338, 3.279, 18.829], [5.148, 8.637, 19.229], [7.859, 3.372, 15.914], [1.042, 9.294, 15.972], [4.138, 8.142, 17.573], [10.59, 5.024, 19.12], [8.959, 3.297, 21.766], [0.279, 1.356, 19.222], [2.595, 1.548, 21.49], [10.37, 5.044, 21.288], [0.982, 5.67, 17.233], [2.597, 8.55, 21.492], [5.121, 5.051, 21.302], [4.098, 10.345, 19.708], [10.326, 10.302, 23.239], [7.842, 1.545, 21.487], [9.048, 5.073, 17.743], [6.709, 5.127, 15.358], [3.255, 4.005, 14.569], [2.886, 9.483, 12.797], [4.6, 7.854, 15.482], [3.484, 3.391, 12.592], [9.731, 4.5, 13.113], [6.721, 7.065, 16.154], [4.995, 5.757, 14.281], [8.134, 10.42, 17.35], [6.508, 1.824, 17.346], [2.959, 3.389, 18.529], [7.999, 10.034, 11.739], [8.898, 0.723, 13.296], [3.804, 0.809, 12.48], [2.555, 1.54, 16.856], [1.001, 4.901, 14.658], [7.256, 0.902, 15.044], [9.414, 1.878, 17.518], [6.432, 3.234, 19.444], [3.652, 1.975, 17.783]]}, "run_times": ["melt and quench of 2 cells with the learned potential PET-MAD, 64 runs (163 atoms): 2,070 to 7,181 s each on 4 vCPUs (AMD EPYC, Intel Xeon).", "r²SCAN relaxation in VASP, 127 runs (163 atoms): 736 to 7,932 s each on 16 vCPUs (AMD EPYC, Intel Xeon).", "HSE06 single point in VASP, 4 runs (163 atoms): 1,262 to 3,246 s each on 16 vCPUs (AMD EPYC)."]}